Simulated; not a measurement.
{"formula": "C10H18AgN3O6", "space_group": "P-1", "property": "band gap", "method": {"name": "HSE06, without phonons or spin–orbit coupling, but for the values that name the coupling", "program": "dft", "known_error": "In our tests on 80 compounds of Cu or Ag, HSE06 missed the measured gap by 0.35 eV on average, and was usually too narrow."}, "notes": ["Coordinates of k are in the reciprocal axes of the conventional cell."], "caution": "The crystal's structure or ground state is in some doubt; see the notes after the results.", "values": {"band_gap_eV": 2.0, "gap_type": "direct", "valence_top_at": "zone-boundary point k = (0, 0.5, 0)", "conduction_bottom_at": "zone-boundary point k = (0, 0.5, 0)", "least_direct_gap_eV": 2.0, "band_gap_with_spin_orbit_eV": 2.0}, "structure": {"cell": {"a": 7.418, "b": 8.347, "c": 11.6, "alpha": 69.39, "beta": 79.29, "gamma": 86.1}, "sites": [["Ag", "2i", 0.1775, 0.413, 0.2999], ["C", "2i", 0.0986, 0.2447, 0.9563], ["C", "2i", 0.0628, 0.1143, 0.8065], ["C", "2i", 0.119, 0.8301, 0.1869], ["C", "2i", 0.086, 0.7062, 0.0354], ["C", "2i", 0.2207, 0.294, 0.0295], ["C", "2i", 0.171, 0.1528, 0.878], ["C", "2i", 0.1971, 0.7418, 0.1068], ["C", "2i", 0.2079, 0.671, 0.7211], ["C", "2i", 0.4121, 0.7137, 0.6837], ["C", "2i", 0.5396, 0.185, 0.2405], ["O", "2i", 0.1558, 0.2668, 0.1427], ["O", "2i", 0.1517, 0.9017, 0.3572], ["O", "2i", 0.2144, 0.0769, 0.5196], ["O", "2i", 0.3718, 0.3595, 0.9691], ["O", "2i", 0.3927, 0.8246, 0.252], ["O", "2i", 0.3644, 0.3295, 0.577], ["N", "2i", 0.1254, 0.6064, 0.6394], ["N", "2i", 0.2272, 0.8555, 0.2684], ["N", "2i", 0.4718, 0.4426, 0.2967], ["H", "2i", 0.086, 0.077, 0.5563], ["H", "2i", 0.1159, 0.0415, 0.7469], ["H", "2i", 0.1306, 0.7839, 0.7275], ["H", "2i", 0.2219, 0.0339, 0.4514], ["H", "2i", 0.1432, 0.6378, -0.0268], ["H", "2i", 0.1518, 0.6905, 0.55], ["H", "2i", 0.1837, 0.5746, 0.8146], ["H", "2i", 0.187, 0.4944, 0.6357], ["H", "2i", 0.3133, 0.1129, 0.8736], ["H", "2i", 0.3946, 0.1515, 0.2657], ["H", "2i", 0.3414, 0.7079, 0.0972], ["H", "2i", 0.3132, 0.2528, 0.5446], ["H", "2i", 0.5237, 0.5296, 0.2108], ["H", "2i", 0.4832, 0.4925, 0.3634], ["H", "2i", 0.3796, 0.9323, 0.7433], ["H", "2i", 0.4437, 0.2566, 0.6317], ["H", "2i", 0.5622, 0.2606, 0.1408], ["H", "2i", 0.4418, 0.7903, 0.5841]], "relaxed_in": "r²SCAN+rVV10", "starting_structure": "a measured one from the Crystallography Open Database"}, "ground_state": {"method": "r²SCAN+rVV10", "program": "dft", "energy_above_hull_meV_per_atom": 253, "band_gap_eV": 1.04, "magnetic_order": "none"}, "notes_on_the_results": {"notes": ["Spin–orbit coupling doesn't change the gap in r²SCAN on this structure, and so is taken not to change HSE06's.", "The remaining notes are on the crystal's structure and ground state.", "The crystal's relaxation moved far from the starting structure.", "Its volume ends 8% smaller and its cell's c ends 17% shorter than in the measured structure from which it began. The calculation leaves out thermal and zero-point expansion."]}, "run_times": {"this_property": ["HSE06 single point with band energies (76 atoms, 18 k-points, bands at 6 k-points): 42 s on 32 vCPUs (AMD EPYC).", "r²SCAN single point, 2 runs (76 atoms): 11 s (18 k-points) and 36 s (72 k-points) on 16 vCPUs (AMD EPYC).", "r²SCAN single point with band energies, 2 runs (76 atoms, 18 k-points): 20 s (bands at 24 k-points) and 32 s (bands at 93 k-points) on 16 vCPUs (AMD EPYC).", "r²SCAN+SOC single point with band energies (76 atoms, 18 k-points, with a search for the band edges over many further k-points): 36 s on 16 vCPUs (AMD EPYC).", "Together these used 58 vCPU-minutes.", "Of these, the runs added for a study of the band edges with spin–orbit coupling (methods run: r²SCAN, r²SCAN+SOC) used 36 vCPU-minutes.", "A calculation may also rest on runs that weren't added for it."]}}